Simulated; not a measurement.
{"formula": "CaSbO3", "space_group": "R3", "property": "surface energy and band edges", "of": {"face": "(1 0 -1 4)", "terminations": ["O, with O at 0.35 Å and O at 0.59 Å beneath it as cut", "O, with O at 0.88 Å and O at 0.96 Å beneath it as cut"]}, "method": {"name": "r²SCAN on a slab", "program": "dft"}, "notes": ["The cut breaks 12.8 Ca–O (2.22 to 2.48 Å) and 4.3 Sb–O (1.98 to 2.28 Å) bonds per nm², for the two new faces together.", "The slab's two sides differ, so its energy and stress are their means, and any pair of numbers is in the order of the terminations.", "The slab is bare and stoichiometric. A learned potential (PET-OMat) chose its cut.", "The values leave out spin–orbit coupling.", "The remaining notes are on the crystal's structure and ground state.", "The gap in r²SCAN is typically 20 to 30% too narrow, by our tests."], "caution": "Some of these results are doubtful; see the notes after them.", "structure": {"cell": {"a": 5.702, "c": 14.846}, "sites": [["Ca", "3a", 0, 0, 0], ["Ca", "3a", 0, 0, 0.2727], ["Sb", "3a", 0, 0, 0.4851], ["Sb", "3a", 0, 0, 0.784], ["O", "9b", 0.0703, 0.7327, 0.5519], ["O", "9b", 0.0801, 0.3774, 0.069]], "relaxed_in": "r²SCAN", "starting_structure": "a calculated one from the Open Quantum Materials Database", "slab": {"atoms": 60, "thickness_A": 17.8, "surface_cell": {"a": 5.7, "b": 8.24, "gamma": 90.0}}}, "values": {"mean_surface_energy_J_per_m2": null, "ionisation_energy_eV": null, "electron_affinity_eV": null}, "ground_state": {"method": "r²SCAN", "program": "dft", "energy_above_hull_meV_per_atom": 136, "magnetic_order": "none"}, "notes_on_the_results": {"notes": ["As cut, the slab has an electric field inside, from a polar cut or from charge that passes between its sides, and it wasn't relaxed. Another termination of this face needn't have one. Such a field tilts a slab's levels, and makes its energy depend on its thickness. So its figures are unreliable, and none is given as a value."], "on_the_method": {"known_error": "None applies, since it gives no value."}}, "run_times": {"this_property": ["The learned potential PET-OMat, first guess at the structure, which DFT may not use (10 atoms): 18 s on 4 vCPUs (Intel Xeon).", "The learned potential PET-OMat, screening and relaxations of candidate slabs, 5 runs (at most 128 atoms): from 68 s (1 face) to 8.5 min (13 faces) on 16 vCPUs, summing to 17 min.", "r²SCAN single point, 21 runs: from 14 s (20 atoms, 72 k-points) to 16 min (120 atoms, 40 k-points, cell with vacuum) on 16 vCPUs, summing to 49 min.", "r²SCAN single point, 6 runs: from 10 s (10 atoms, 80 k-points) to 26 s (30 atoms, 16 k-points, cell with vacuum) on 4 vCPUs (Intel Xeon), summing to 89 s.", "r²SCAN relaxation in a fixed cell, 3 runs (cell with vacuum): from 16 s (30 atoms, 9 k-points, 6 steps) to 43 s (50 atoms, 49 k-points, 10 steps) on 16 vCPUs, summing to 92 s.", "HSE06 single point with band energies (10 atoms, 4×4×4 k-mesh, bands at 1 k-point): 16 s on 16 vCPUs (AMD EPYC).", "r²SCAN single point with band energies (10 atoms, 4×4×4 k-mesh, bands at 1 k-point): 6 s on 4 vCPUs (Intel Xeon).", "HSE06 single point (30 atoms, 16 k-points, cell with vacuum): 80 s on 16 vCPUs (Intel Xeon).", "Together these used 19 vCPU-hours.", "These runs were for 6 cuts of its faces together."]}}